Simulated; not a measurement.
{"material": "RhGa on AlGaN₂(0001)", "family": "contacts to nitride semiconductors", "design": {"semiconductor": "AlGaN2", "face": "(0001)", "contact": "RhGa"}, "name": "RhGa on AlGaN₂(0001)", "semiconductor": "AlGaN2", "semiconductor_face": "(0001)", "contact": "RhGa", "contact_structure": "relaxed from COD 1540930", "contact_space_group": "Pm-3m", "spin": "none, so any magnetic order is left out", "terminating_element": null, "segregated_element": null, "method": "Periodic cells of alternating semiconductor and contact, each with two interfaces and its own orientation of the contact, which takes the strain. The learned potential PET-MAD chose each cell's endings and arrangement. Our DFT code then relaxed all but the semiconductor's middle in r²SCAN (PAW, 480 eV). A barrier joins r²SCAN's Fermi level to the bulk's HSE06 band edges through the electrostatic potential in that middle, with spin–orbit coupling in the valence edge. It is the named face's, and the interface energy is the mean of that face's and the opposite one's. The interface energy is against the bulk semiconductor and the strained contact, whose strain energy is the learned potential's, at the chemical potentials given, which are in the middle of any range that is left free, and against the pure element for any added atoms. That with no reservoir has each cell at the potentials that favour it least, of those that the two crystals allow with the difference between the two mixed elements held as given. A relaxation has settled once its forces are under 0.12 eV/Å and the next step promises under 0.03 eV, or once they are under 0.35 eV/Å and two steps have gained under 0.03 eV.", "check_against_measurements": {"summary": "This method failed its comparison with measurements on such contacts. Against published electron barriers of 13 contacts on GaN and AlN, it was 1.16 eV off (root mean square), though studies of n-type and p-type layers differ by more than that among themselves. Within one study, the difference between two contacts was 1.00 eV off, which is worse than the 0.42 eV of predicting none. AlGaN₂, BN, most compounds and interface energies are unchecked. That comparison came before the search was made to favour stoichiometric faces, and a rerun of most of its cases was still worse than predicting none. The calculated gaps of GaN and AlN are 3.15 and 5.61 eV, against a measured 3.43 (Liu et al., MRS Proceedings) and 6.02 (Physical Review B 82, 075208, 2010). So these values are this method's, and aren't known to be a real contact's.", "properties": {}}, "notes": ["across this face the ordered alloy is a stack of pure planes, and each face is tried with only three of its four endings, so which parent compound's layer the contact meets, and a surplus of up to a plane, needn't be a preference", "on this polar face the barrier is rough, as the potential's slope in the semiconductor's middle is followed in a straight line to the face", "every interface is clean and at 0 K; the search lets the outer 3 to 4 Å of each crystal mix, which for a reactive metal can take up most or all of the contact, as that may be only 11 Å thick", "the search is short and can miss the lowest arrangement, and the barriers have no image lowering or band bending", "the k-mesh is shifted to leave out the zone's centre, so states at a band's very edge aren't sampled; a negative barrier means that the Fermi level lies in the band, and its size is rough", "VASP supplied the band edges' small steps from the k-mesh to the true extrema, and the spin–orbit shift", "the two mixed elements' chemical potentials differ as the energies of formation of AlN and GaN do, or as nearly as the contact allows", "in choosing the cells, any more or less N than a stoichiometric face has was priced at whichever end of the semiconductor's range of chemical potentials favours it least", "AlGaN₂ is an ordered crystal, which stands for the alloy with equal parts", "the search could add or remove outer atoms, so the element that meets the contact needn't be the one that usually ends this face"], "electron_barrier_eV": 1.4, "hole_barrier_eV": 2.78, "hse06_band_gap_eV": 4.18, "interface_energy_J_per_m2": 1.94, "interface_energy_with_no_reservoir_J_per_m2": 2.07, "values_are": "means over the cells", "cells_without_a_result": 0, "barrier_standard_error_eV": 0.19, "barrier_standard_error_is": "from the 0.27 eV by which such a contact's cells usually scatter", "chemical_potentials_against_the_elements_eV": {"Al": -2.6, "Ga": -0.65, "N": -0.65, "Rh": -0.81}, "cells": [{"contact_face": "(111)", "contact_strains_percent": [-2.0, -2.0], "area_angstrom2": 60.0, "formula": "Al28Ga63N63Rh27", "electron_barrier_eV": 1.56, "hole_barrier_eV": 2.62, "interface_energy_J_per_m2": 1.93, "rough_electron_barrier_at_the_opposite_face_eV": 2.25, "k_mesh": [4, 4, 1], "largest_force_eV_per_angstrom": 0.101, "relaxation_settled": true, "thickest_mixed_layer_angstrom": 0.0, "contact_atoms": 55, "contact_atoms_over_3.6_angstrom_from_the_semiconductors": 39, "structure_from_the_learned_potential": {"lattice_angstrom": [[-1.573, 8.172, 0.0], [-6.291, -5.448, 0.0], [1.231, -1.854, 36.215]], "species": ["Rh", "Rh", "Rh", "Rh", "Ga", "Ga", "Ga", "Ga", "Rh", "Rh", "Rh", "Rh", "Ga", "Ga", "Ga", "Ga", "N", "N", "N", "N", "N", "N", "N", "Ga", "Ga", "Ga", "Ga", "Ga", "Ga", "Ga", "N", "N", "N", "N", "N", "N", "N", "Al", "Al", "Al", "Al", "Al", "Al", "Al", "N", "N", "N", "N", "N", "N", "N", "Ga", "Ga", "Ga", "Ga", "Ga", "Ga", "Ga", "N", "N", "N", "N", "N", "N", "N", "Al", "Al", "Al", "Al", "Al", "Al", "Al", "N", "N", "N", "N", "N", "N", "N", "Ga", "Ga", "Ga", "Ga", "Ga", "Ga", "Ga", "N", "N", "N", "N", "N", "N", "N", "Al", "Al", "Al", "Al", "Al", "Al", "Al", "N", "N", "N", "N", "N", "N", "N", "Ga", "Ga", "Ga", "Ga", "Ga", "Ga", "Ga", "N", "N", "N", "N", "N", "N", "N", "Al", "Al", "Al", "Al", "Al", "Al", "Al", "N", "N", "N", "N", "N", "N", "N", "Ga", "Ga", "Ga", "Ga", "Ga", "Ga", "Ga", "Rh", "Rh", "Rh", "Ga", "Ga", "Ga", "Ga", "Rh", "Rh", "Rh", "Rh", "Ga", "Ga", "Ga", "Ga", "Rh", "Rh", "Rh", "Rh", "Ga", "Ga", "Ga", "Ga", "Rh", "Rh", "Rh", "Rh", "Ga", "Ga", "Ga", "Ga", "Rh", "Rh", "Rh", "Rh", "Ga", "Ga", "Ga", "Ga"], "cartesian_positions_angstrom": [[-6.754, 3.199, -15.023], [-5.934, -0.831, -15.025], [-2.838, 1.868, -14.96], [-3.682, 5.917, -14.949], [-2.108, 4.102, -14.031], [-1.302, 0.089, -14.025], [-5.13, 1.352, -13.972], [-4.421, -2.653, -12.37], [-7.58, 0.952, -13.55], [-6.602, -3.032, -13.464], [-3.475, -0.307, -12.874], [-4.523, 3.488, -12.943], [-3.394, 5.777, -12.347], [-6.11, -0.618, -12.363], [-7.121, 3.068, -12.349], [-2.441, 2.096, -12.275], [-3.16, 0.013, -10.609], [-4.706, 2.762, -10.614], [-6.282, -0.089, -10.502], [-7.787, 2.759, -10.532], [-1.665, 2.661, -10.519], [-3.154, 5.499, -10.457], [-4.702, -2.719, -10.41], [-1.556, -0.827, -9.9], [-6.242, 1.78, -9.911], [-1.61, 4.505, -9.882], [-4.714, 4.513, -9.821], [-6.313, -3.602, -9.856], [-4.663, -0.91, -9.81], [-3.241, 1.788, -9.79], [-6.28, 1.805, -7.935], [-1.577, 4.532, -7.918], [-1.568, -0.886, -7.927], [-4.713, 4.529, -7.872], [-6.302, -3.624, -7.898], [-3.164, 1.806, -7.867], [-4.704, -0.902, -7.868], [-4.719, -2.727, -7.316], [-3.142, 5.458, -7.334], [-7.855, 2.726, -7.338], [-6.292, -0.004, -7.328], [-1.58, 2.726, -7.312], [-4.732, 2.721, -7.293], [-3.136, -0.007, -7.289], [-4.721, -2.724, -5.427], [-6.295, -0.0, -5.437], [-3.14, -0.002, -5.411], [-4.724, 2.723, -5.414], [0.003, -0.0, -5.443], [-1.577, 2.725, -5.427], [-3.144, 5.454, -5.441], [-6.292, -3.634, -4.76], [-1.576, 4.543, -4.76], [-4.722, -0.908, -4.758], [-6.296, 1.813, -4.756], [-1.565, -0.908, -4.756], [-3.147, 1.817, -4.752], [-4.717, 4.545, -4.76], [-6.291, -3.632, -2.798], [-1.573, 4.54, -2.798], [-4.718, -0.908, -2.798], [-6.291, 1.816, -2.798], [-1.573, -0.908, -2.798], [-3.145, 1.816, -2.798], [-4.718, 4.54, -2.798], [-4.718, -2.724, -2.226], [-6.291, 0.0, -2.226], [-3.145, 0.0, -2.226], [-4.718, 2.724, -2.226], [0.0, 0.0, -2.226], [-1.573, 2.724, -2.226], [-3.145, 5.448, -2.226], [-4.718, -2.724, -0.334], [-6.291, 0.0, -0.334], [-3.145, 0.0, -0.334], [-4.718, 2.724, -0.334], [0.0, 0.0, -0.334], [-1.573, 2.724, -0.334], [-3.145, 5.448, -0.334], [-6.291, -3.632, 0.334], [-1.573, 4.54, 0.334], [-4.718, -0.908, 0.334], [-6.291, 1.816, 0.334], [-1.573, -0.908, 0.334], [-3.145, 1.816, 0.334], [-4.718, 4.54, 0.334], [-6.291, -3.632, 2.3], [-1.573, 4.54, 2.3], [-4.718, -0.908, 2.3], [-6.291, 1.816, 2.3], [-1.573, -0.908, 2.3], [-3.145, 1.816, 2.3], [-4.718, 4.54, 2.3], [-4.718, -2.724, 2.872], [-6.291, 0.0, 2.872], [-3.145, 0.0, 2.872], [-4.718, 2.724, 2.872], [0.0, 0.0, 2.872], [-1.573, 2.724, 2.872], [-3.145, 5.448, 2.872], [-4.719, -2.723, 4.769], [-6.292, 0.003, 4.769], [-3.148, 0.006, 4.778], [-4.714, 2.723, 4.778], [-0.002, -0.001, 4.769], [-1.578, 2.721, 4.778], [-3.145, 5.448, 4.769], [-6.29, -3.633, 5.419], [-1.571, 4.541, 5.42], [-4.721, -0.907, 5.419], [-6.292, 1.819, 5.42], [-1.575, -0.909, 5.42], [-3.146, 1.817, 5.441], [-4.718, 4.543, 5.419], [-4.724, -0.908, 7.388], [-4.715, 4.546, 7.388], [-6.288, -3.637, 7.388], [-1.58, -0.916, 7.392], [-1.56, 4.538, 7.392], [-6.294, 1.828, 7.393], [-3.146, 1.816, 7.466], [-1.537, 2.735, 7.953], [-4.745, 2.751, 7.955], [-3.154, -0.036, 7.954], [-4.718, -2.723, 7.951], [-3.135, 5.439, 7.947], [-0.014, -0.003, 7.947], [-6.286, 0.014, 7.948], [-4.721, -2.723, 9.832], [-3.104, 5.413, 9.841], [-0.055, -0.018, 9.842], [-6.28, 0.054, 9.844], [-1.535, 2.714, 9.898], [-4.731, 2.766, 9.903], [-3.175, -0.03, 9.901], [-3.148, 1.816, 10.191], [-1.528, 4.554, 10.575], [-6.329, 1.852, 10.577], [-1.587, -0.957, 10.583], [-6.248, -3.658, 10.594], [-4.718, 4.597, 10.598], [-4.763, -0.934, 10.598], [-7.139, 3.146, 12.66], [-6.307, -0.85, 12.659], [-3.903, 5.883, 12.671], [-4.736, -2.724, 13.064], [-2.378, 4.053, 13.271], [-1.625, 0.026, 13.272], [-5.484, 1.383, 13.276], [-4.722, 3.62, 14.251], [-0.824, 2.271, 14.241], [-3.94, -0.426, 14.251], [-1.589, 6.359, 14.359], [-3.162, 1.823, 14.956], [-7.089, 3.194, 15.13], [-6.3, -0.911, 15.126], [-3.96, 5.905, 15.144], [-2.384, 4.064, 16.017], [-5.498, 1.371, 16.026], [-1.603, 0.03, 16.01], [-4.739, -2.718, 16.033], [-1.597, 6.362, 16.857], [-4.731, 3.634, 16.845], [-0.814, 2.274, 16.84], [-3.94, -0.442, 16.841], [-3.156, 1.819, 17.752], [-6.322, -0.896, 17.738], [-3.936, 5.917, 17.746], [-7.112, 3.173, 17.745], [-2.39, 4.08, 18.646], [-5.511, 1.371, 18.641], [-1.599, 0.01, 18.64], [-4.729, -2.713, 18.626], [-3.916, -0.443, 19.466], [-0.824, 2.262, 19.51], [-4.728, 3.65, 19.432], [-1.634, 6.359, 19.51], [-3.227, 1.847, 20.516], [-6.31, -0.903, 20.264], [-3.965, 5.865, 20.524], [-7.034, 3.191, 20.327]]}, "structure_relaxed_in_r2scan": {"lattice_angstrom": [[-1.573, 8.172, 0.0], [-6.291, -5.448, 0.0], [1.218, -1.867, 36.221]], "species": ["Rh", "Rh", "Rh", "Rh", "Ga", "Ga", "Ga", "Ga", "Rh", "Rh", "Rh", "Rh", "Ga", "Ga", "Ga", "Ga", "N", "N", "N", "N", "N", "N", "N", "Ga", "Ga", "Ga", "Ga", "Ga", "Ga", "Ga", "N", "N", "N", "N", "N", "N", "N", "Al", "Al", "Al", "Al", "Al", "Al", "Al", "N", "N", "N", "N", "N", "N", "N", "Ga", "Ga", "Ga", "Ga", "Ga", "Ga", "Ga", "N", "N", "N", "N", "N", "N", "N", "Al", "Al", "Al", "Al", "Al", "Al", "Al", "N", "N", "N", "N", "N", "N", "N", "Ga", "Ga", "Ga", "Ga", "Ga", "Ga", "Ga", "N", "N", "N", "N", "N", "N", "N", "Al", "Al", "Al", "Al", "Al", "Al", "Al", "N", "N", "N", "N", "N", "N", "N", "Ga", "Ga", "Ga", "Ga", "Ga", "Ga", "Ga", "N", "N", "N", "N", "N", "N", "N", "Al", "Al", "Al", "Al", "Al", "Al", "Al", "N", "N", "N", "N", "N", "N", "N", "Ga", "Ga", "Ga", "Ga", "Ga", "Ga", "Ga", "Rh", "Rh", "Rh", "Ga", "Ga", "Ga", "Ga", "Rh", "Rh", "Rh", "Rh", "Ga", "Ga", "Ga", "Ga", "Rh", "Rh", "Rh", "Rh", "Ga", "Ga", "Ga", "Ga", "Rh", "Rh", "Rh", "Rh", "Ga", "Ga", "Ga", "Ga", "Rh", "Rh", "Rh", "Rh", "Ga", "Ga", "Ga", "Ga"], "cartesian_positions_angstrom": [[-6.742, 3.195, -15.043], [-5.929, -0.829, -15.046], [-2.831, 1.891, -14.946], [-3.671, 5.936, -14.951], [-2.071, 4.123, -14.058], [-1.288, 0.097, -14.07], [-5.13, 1.351, -14.022], [-4.404, -2.627, -12.376], [-7.573, 0.969, -13.558], [-6.572, -3.025, -13.471], [-3.436, -0.24, -12.843], [-4.539, 3.491, -12.965], [-3.371, 5.737, -12.358], [-6.117, -0.602, -12.373], [-7.151, 3.076, -12.352], [-2.401, 2.131, -12.29], [-3.161, 0.008, -10.557], [-4.71, 2.755, -10.569], [-6.272, -0.094, -10.49], [-7.786, 2.768, -10.518], [-1.678, 2.664, -10.498], [-3.16, 5.5, -10.448], [-4.696, -2.72, -10.405], [-1.555, -0.829, -9.906], [-6.244, 1.779, -9.92], [-1.612, 4.511, -9.894], [-4.712, 4.51, -9.82], [-6.316, -3.595, -9.868], [-4.661, -0.915, -9.804], [-3.245, 1.781, -9.788], [-6.284, 1.803, -7.92], [-1.579, 4.532, -7.91], [-1.567, -0.888, -7.911], [-4.714, 4.53, -7.853], [-6.301, -3.621, -7.891], [-3.166, 1.805, -7.846], [-4.705, -0.906, -7.849], [-4.719, -2.728, -7.316], [-3.141, 5.458, -7.336], [-7.855, 2.727, -7.344], [-6.294, -0.005, -7.33], [-1.581, 2.725, -7.318], [-4.733, 2.719, -7.298], [-3.135, -0.007, -7.292], [-4.721, -2.726, -5.417], [-6.295, -0.001, -5.427], [-3.14, -0.004, -5.402], [-4.724, 2.721, -5.406], [0.004, -0.0, -5.436], [-1.576, 2.724, -5.42], [-3.142, 5.452, -5.43], [-6.293, -3.635, -4.767], [-1.575, 4.541, -4.766], [-4.722, -0.91, -4.765], [-6.296, 1.813, -4.762], [-1.564, -0.909, -4.763], [-3.146, 1.816, -4.76], [-4.717, 4.543, -4.767], [-6.291, -3.632, -2.798], [-1.573, 4.54, -2.798], [-4.718, -0.908, -2.798], [-6.291, 1.816, -2.798], [-1.573, -0.908, -2.798], [-3.145, 1.816, -2.798], [-4.718, 4.54, -2.798], [-4.718, -2.724, -2.226], [-6.291, 0.0, -2.226], [-3.145, 0.0, -2.226], [-4.718, 2.724, -2.226], [0.0, 0.0, -2.226], [-1.573, 2.724, -2.226], [-3.145, 5.448, -2.226], [-4.718, -2.724, -0.334], [-6.291, 0.0, -0.334], [-3.145, 0.0, -0.334], [-4.718, 2.724, -0.334], [0.0, 0.0, -0.334], [-1.573, 2.724, -0.334], [-3.145, 5.448, -0.334], [-6.291, -3.632, 0.334], [-1.573, 4.54, 0.334], [-4.718, -0.908, 0.334], [-6.291, 1.816, 0.334], [-1.573, -0.908, 0.334], [-3.145, 1.816, 0.334], [-4.718, 4.54, 0.334], [-6.291, -3.632, 2.3], [-1.573, 4.54, 2.3], [-4.718, -0.908, 2.3], [-6.291, 1.816, 2.3], [-1.573, -0.908, 2.3], [-3.145, 1.816, 2.3], [-4.718, 4.54, 2.3], [-4.718, -2.724, 2.872], [-6.291, 0.0, 2.872], [-3.145, 0.0, 2.872], [-4.718, 2.724, 2.872], [0.0, 0.0, 2.872], [-1.573, 2.724, 2.872], [-3.145, 5.448, 2.872], [-4.718, -2.722, 4.762], [-6.292, 0.003, 4.764], [-3.148, 0.008, 4.771], [-4.714, 2.724, 4.771], [-0.001, 0.001, 4.764], [-1.578, 2.722, 4.771], [-3.144, 5.449, 4.764], [-6.29, -3.631, 5.424], [-1.571, 4.542, 5.426], [-4.721, -0.906, 5.425], [-6.292, 1.82, 5.426], [-1.576, -0.907, 5.424], [-3.147, 1.818, 5.447], [-4.718, 4.544, 5.425], [-4.726, -0.904, 7.381], [-4.717, 4.551, 7.38], [-6.288, -3.631, 7.378], [-1.584, -0.91, 7.381], [-1.562, 4.541, 7.385], [-6.294, 1.832, 7.385], [-3.148, 1.821, 7.446], [-1.538, 2.736, 7.968], [-4.747, 2.757, 7.972], [-3.156, -0.031, 7.969], [-4.72, -2.72, 7.967], [-3.138, 5.446, 7.961], [-0.014, 0.002, 7.96], [-6.288, 0.018, 7.965], [-4.719, -2.718, 9.834], [-3.103, 5.424, 9.837], [-0.056, -0.008, 9.833], [-6.281, 0.063, 9.845], [-1.535, 2.719, 9.895], [-4.734, 2.774, 9.9], [-3.176, -0.025, 9.897], [-3.151, 1.822, 10.207], [-1.532, 4.558, 10.585], [-6.334, 1.862, 10.604], [-1.582, -0.945, 10.605], [-6.244, -3.652, 10.636], [-4.716, 4.608, 10.632], [-4.765, -0.931, 10.624], [-7.149, 3.151, 12.674], [-6.308, -0.867, 12.642], [-3.901, 5.86, 12.672], [-4.73, -2.725, 13.106], [-2.366, 4.05, 13.298], [-1.632, 0.002, 13.28], [-5.498, 1.386, 13.285], [-4.714, 3.625, 14.235], [-0.818, 2.263, 14.217], [-3.957, -0.43, 14.216], [-1.587, 6.354, 14.336], [-3.163, 1.815, 14.936], [-7.082, 3.192, 15.143], [-6.3, -0.921, 15.128], [-3.973, 5.905, 15.152], [-2.385, 4.055, 15.992], [-5.491, 1.369, 16.004], [-1.606, 0.034, 15.971], [-4.744, -2.722, 16.038], [-1.599, 6.356, 16.842], [-4.726, 3.627, 16.843], [-0.821, 2.267, 16.834], [-3.939, -0.442, 16.826], [-3.151, 1.806, 17.753], [-6.325, -0.895, 17.735], [-3.93, 5.923, 17.731], [-7.121, 3.161, 17.739], [-2.394, 4.077, 18.634], [-5.509, 1.37, 18.63], [-1.601, 0.007, 18.64], [-4.726, -2.717, 18.617], [-3.912, -0.457, 19.474], [-0.83, 2.26, 19.51], [-4.728, 3.649, 19.421], [-1.642, 6.35, 19.516], [-3.23, 1.854, 20.528], [-6.313, -0.908, 20.259], [-3.967, 5.863, 20.539], [-7.035, 3.178, 20.317]]}}, {"contact_face": "(111)", "contact_strains_percent": [-2.0, -2.0], "area_angstrom2": 60.0, "formula": "Al28Ga63N63Rh26", "electron_barrier_eV": 1.24, "hole_barrier_eV": 2.94, "interface_energy_J_per_m2": 1.94, "rough_electron_barrier_at_the_opposite_face_eV": 1.98, "k_mesh": [4, 4, 1], "largest_force_eV_per_angstrom": 0.04, "relaxation_settled": true, "thickest_mixed_layer_angstrom": 0.0, "contact_atoms": 54, "contact_atoms_over_3.6_angstrom_from_the_semiconductors": 38, "structure_from_the_learned_potential": {"lattice_angstrom": [[-1.573, 8.172, 0.0], [-6.291, -5.448, 0.0], [-2.518, -4.81, 36.054]], "species": ["Rh", "Rh", "Rh", "Rh", "Ga", "Ga", "Ga", "Rh", "Rh", "Rh", "Rh", "Ga", "Ga", "Ga", "Ga", "Ga", "N", "N", "N", "N", "N", "N", "N", "Ga", "Ga", "Ga", "Ga", "Ga", "Ga", "Ga", "N", "N", "N", "N", "N", "N", "N", "Al", "Al", "Al", "Al", "Al", "Al", "Al", "N", "N", "N", "N", "N", "N", "N", "Ga", "Ga", "Ga", "Ga", "Ga", "Ga", "Ga", "N", "N", "N", "N", "N", "N", "N", "Al", "Al", "Al", "Al", "Al", "Al", "Al", "N", "N", "N", "N", "N", "N", "N", "Ga", "Ga", "Ga", "Ga", "Ga", "Ga", "Ga", "N", "N", "N", "N", "N", "N", "N", "Al", "Al", "Al", "Al", "Al", "Al", "Al", "N", "N", "N", "N", "N", "N", "N", "Ga", "Ga", "Ga", "Ga", "Ga", "Ga", "Ga", "N", "N", "N", "N", "N", "N", "N", "Al", "Al", "Al", "Al", "Al", "Al", "Al", "N", "N", "N", "N", "N", "N", "N", "Ga", "Ga", "Ga", "Ga", "Ga", "Ga", "Ga", "Rh", "Rh", "Ga", "Ga", "Ga", "Ga", "Rh", "Rh", "Rh", "Rh", "Ga", "Ga", "Ga", "Ga", "Rh", "Rh", "Rh", "Rh", "Ga", "Ga", "Ga", "Ga", "Rh", "Rh", "Rh", "Rh", "Ga", "Ga", "Ga", "Ga", "Rh", "Rh", "Rh", "Rh", "Ga", "Ga", "Ga", "Ga"], "cartesian_positions_angstrom": [[-2.61, 2.251, -14.995], [-3.436, 6.304, -14.992], [-6.532, 3.594, -14.941], [-5.695, -0.458, -14.936], [-6.499, -2.801, -14.016], [-7.256, 1.367, -13.994], [-4.235, 4.088, -13.979], [-1.791, 4.515, -13.546], [-1.143, 0.338, -13.388], [-4.849, 1.935, -12.959], [-4.316, -2.372, -12.912], [-3.305, 6.036, -12.37], [-3.365, -0.041, -12.354], [-2.25, 2.432, -12.331], [-5.99, -0.354, -12.325], [-6.794, 3.418, -12.228], [-4.712, -2.735, -10.649], [-4.735, 2.671, -10.641], [-7.763, 2.794, -10.555], [-3.144, 5.536, -10.506], [-1.671, 2.698, -10.487], [-6.271, -0.071, -10.439], [-3.154, -0.005, -10.388], [-4.723, 4.516, -9.97], [-1.612, 4.535, -9.884], [-6.311, -3.569, -9.873], [-6.257, 1.778, -9.855], [-1.514, -0.82, -9.836], [-4.685, -0.984, -9.79], [-3.232, 1.802, -9.772], [-4.722, 4.53, -7.963], [-1.583, 4.538, -7.918], [-6.293, -3.616, -7.916], [-6.286, 1.808, -7.9], [-1.55, -0.889, -7.892], [-4.713, -0.93, -7.859], [-3.161, 1.82, -7.848], [-3.152, 5.448, -7.346], [-6.298, -0.01, -7.318], [-7.85, 2.734, -7.314], [-1.577, 2.733, -7.312], [-4.709, -2.741, -7.312], [-3.141, -0.005, -7.299], [-4.728, 2.734, -7.304], [-4.716, -2.732, -5.427], [-6.296, -0.0, -5.429], [-3.145, -0.002, -5.416], [-4.723, 2.731, -5.421], [0.003, 0.004, -5.429], [-1.571, 2.726, -5.426], [-3.152, 5.448, -5.448], [-6.291, -3.631, -4.754], [-1.579, 4.543, -4.76], [-4.722, -0.911, -4.759], [-6.292, 1.816, -4.756], [-1.57, -0.91, -4.76], [-3.146, 1.818, -4.758], [-4.716, 4.543, -4.752], [-6.291, -3.632, -2.798], [-1.573, 4.54, -2.798], [-4.718, -0.908, -2.798], [-6.291, 1.816, -2.798], [-1.573, -0.908, -2.798], [-3.145, 1.816, -2.798], [-4.718, 4.54, -2.798], [-4.718, -2.724, -2.226], [-6.291, 0.0, -2.226], [-3.145, 0.0, -2.226], [-4.718, 2.724, -2.226], [0.0, 0.0, -2.226], [-1.573, 2.724, -2.226], [-3.145, 5.448, -2.226], [-4.718, -2.724, -0.334], [-6.291, 0.0, -0.334], [-3.145, 0.0, -0.334], [-4.718, 2.724, -0.334], [0.0, 0.0, -0.334], [-1.573, 2.724, -0.334], [-3.145, 5.448, -0.334], [-6.291, -3.632, 0.334], [-1.573, 4.54, 0.334], [-4.718, -0.908, 0.334], [-6.291, 1.816, 0.334], [-1.573, -0.908, 0.334], [-3.145, 1.816, 0.334], [-4.718, 4.54, 0.334], [-6.291, -3.632, 2.3], [-1.573, 4.54, 2.3], [-4.718, -0.908, 2.3], [-6.291, 1.816, 2.3], [-1.573, -0.908, 2.3], [-3.145, 1.816, 2.3], [-4.718, 4.54, 2.3], [-4.718, -2.724, 2.872], [-6.291, 0.0, 2.872], [-3.145, 0.0, 2.872], [-4.718, 2.724, 2.872], [0.0, 0.0, 2.872], [-1.573, 2.724, 2.872], [-3.145, 5.448, 2.872], [-4.715, -2.72, 4.784], [-6.285, 0.001, 4.775], [-3.148, 0.006, 4.775], [-4.719, 2.723, 4.774], [0.001, -0.001, 4.774], [-1.581, 2.723, 4.77], [-3.154, 5.448, 4.778], [-6.298, -3.628, 5.408], [-1.571, 4.541, 5.404], [-4.712, -0.901, 5.427], [-6.288, 1.818, 5.423], [-1.577, -0.903, 5.415], [-3.15, 1.818, 5.431], [-4.72, 4.529, 5.427], [-1.569, 4.547, 7.367], [-1.574, -0.902, 7.391], [-6.286, 1.814, 7.401], [-6.304, -3.618, 7.378], [-3.149, 1.816, 7.416], [-4.724, 4.51, 7.436], [-4.702, -0.901, 7.436], [-4.733, -2.733, 7.906], [-3.132, 5.449, 7.909], [-6.306, 0.003, 7.939], [-6.287, -5.435, 7.925], [-3.117, 0.016, 7.977], [-1.584, 2.746, 7.946], [-4.721, 2.681, 8.0], [-3.152, 5.437, 9.799], [-6.289, -5.401, 9.798], [-6.29, -0.01, 9.851], [-4.725, -2.729, 9.849], [-1.607, 2.786, 9.832], [-3.112, 0.024, 9.938], [-4.742, 2.664, 9.991], [-4.708, -0.894, 10.309], [-4.712, 4.523, 10.271], [-6.333, -3.618, 10.508], [-1.515, -0.93, 10.55], [-6.416, 1.782, 10.619], [-1.577, 4.584, 10.644], [-3.091, 1.847, 10.709], [-1.263, 2.476, 12.562], [-1.86, 6.468, 12.577], [-1.943, 0.137, 13.096], [-5.139, -2.553, 13.156], [-2.85, 4.271, 13.18], [-5.838, 1.511, 13.213], [-2.807, -2.11, 14.052], [-3.584, 1.961, 14.078], [-5.905, -4.82, 14.186], [-6.677, -0.758, 14.22], [-5.125, 3.795, 14.82], [-4.33, -0.299, 14.814], [-1.193, 2.418, 15.025], [-1.993, 6.514, 15.045], [-2.017, 0.143, 15.874], [-5.088, -2.568, 15.883], [-2.804, 4.235, 15.878], [-5.89, 1.534, 15.868], [-3.558, 1.972, 16.707], [-6.696, -0.754, 16.722], [-2.768, -2.119, 16.703], [-5.91, -4.835, 16.72], [-1.979, 6.504, 17.615], [-5.121, 3.785, 17.618], [-1.201, 2.429, 17.608], [-4.346, -0.296, 17.594], [-1.978, 0.16, 18.5], [-5.128, -2.573, 18.502], [-2.771, 4.237, 18.502], [-5.918, 1.517, 18.502], [-6.74, -0.767, 19.337], [-3.532, 1.986, 19.374], [-5.932, -4.843, 19.295], [-2.729, -2.114, 19.362], [-1.969, 6.559, 20.38], [-5.194, 3.775, 20.217], [-1.136, 2.393, 20.384], [-4.346, -0.299, 20.108]]}, "structure_relaxed_in_r2scan": {"lattice_angstrom": [[-1.573, 8.172, 0.0], [-6.291, -5.448, 0.0], [-2.491, -4.823, 36.017]], "species": ["Rh", "Rh", "Rh", "Rh", "Ga", "Ga", "Ga", "Rh", "Rh", "Rh", "Rh", "Ga", "Ga", "Ga", "Ga", "Ga", "N", "N", "N", "N", "N", "N", "N", "Ga", "Ga", "Ga", "Ga", "Ga", "Ga", "Ga", "N", "N", "N", "N", "N", "N", "N", "Al", "Al", "Al", "Al", "Al", "Al", "Al", "N", "N", "N", "N", "N", "N", "N", "Ga", "Ga", "Ga", "Ga", "Ga", "Ga", "Ga", "N", "N", "N", "N", "N", "N", "N", "Al", "Al", "Al", "Al", "Al", "Al", "Al", "N", "N", "N", "N", "N", "N", "N", "Ga", "Ga", "Ga", "Ga", "Ga", "Ga", "Ga", "N", "N", "N", "N", "N", "N", "N", "Al", "Al", "Al", "Al", "Al", "Al", "Al", "N", "N", "N", "N", "N", "N", "N", "Ga", "Ga", "Ga", "Ga", "Ga", "Ga", "Ga", "N", "N", "N", "N", "N", "N", "N", "Al", "Al", "Al", "Al", "Al", "Al", "Al", "N", "N", "N", "N", "N", "N", "N", "Ga", "Ga", "Ga", "Ga", "Ga", "Ga", "Ga", "Rh", "Rh", "Ga", "Ga", "Ga", "Ga", "Rh", "Rh", "Rh", "Rh", "Ga", "Ga", "Ga", "Ga", "Rh", "Rh", "Rh", "Rh", "Ga", "Ga", "Ga", "Ga", "Rh", "Rh", "Rh", "Rh", "Ga", "Ga", "Ga", "Ga", "Rh", "Rh", "Rh", "Rh", "Ga", "Ga", "Ga", "Ga"], "cartesian_positions_angstrom": [[-2.606, 2.249, -15.005], [-3.435, 6.299, -14.987], [-6.534, 3.57, -14.908], [-5.688, -0.486, -14.934], [-6.502, -2.805, -14.042], [-7.282, 1.341, -14.021], [-4.222, 4.08, -14.008], [-1.788, 4.498, -13.556], [-1.156, 0.332, -13.351], [-4.826, 1.921, -12.978], [-4.328, -2.439, -12.882], [-3.278, 6.006, -12.372], [-3.389, -0.079, -12.373], [-2.227, 2.444, -12.334], [-6.022, -0.314, -12.335], [-6.783, 3.386, -12.257], [-4.712, -2.723, -10.586], [-4.731, 2.685, -10.59], [-7.759, 2.792, -10.561], [-3.151, 5.539, -10.484], [-1.664, 2.685, -10.475], [-6.266, -0.068, -10.428], [-3.156, -0.003, -10.392], [-4.727, 4.522, -9.955], [-1.612, 4.532, -9.906], [-6.302, -3.574, -9.876], [-6.254, 1.779, -9.859], [-1.517, -0.818, -9.846], [-4.688, -0.974, -9.786], [-3.228, 1.802, -9.777], [-4.721, 4.533, -7.932], [-1.583, 4.537, -7.913], [-6.292, -3.618, -7.901], [-6.288, 1.81, -7.886], [-1.55, -0.884, -7.884], [-4.712, -0.924, -7.839], [-3.162, 1.816, -7.837], [-3.149, 5.45, -7.35], [-6.3, -0.01, -7.322], [-7.85, 2.735, -7.316], [-1.577, 2.733, -7.319], [-4.71, -2.738, -7.313], [-3.14, -0.003, -7.299], [-4.728, 2.734, -7.308], [-4.716, -2.732, -5.418], [-6.295, -0.001, -5.422], [-3.143, -0.002, -5.408], [-4.722, 2.729, -5.414], [0.004, 0.005, -5.42], [-1.571, 2.726, -5.421], [-3.148, 5.45, -5.44], [-6.291, -3.63, -4.76], [-1.578, 4.543, -4.766], [-4.721, -0.911, -4.766], [-6.291, 1.815, -4.761], [-1.568, -0.91, -4.765], [-3.145, 1.818, -4.764], [-4.714, 4.543, -4.76], [-6.291, -3.632, -2.798], [-1.573, 4.54, -2.798], [-4.718, -0.908, -2.798], [-6.291, 1.816, -2.798], [-1.573, -0.908, -2.798], [-3.145, 1.816, -2.798], [-4.718, 4.54, -2.798], [-4.718, -2.724, -2.226], [-6.291, 0.0, -2.226], [-3.145, 0.0, -2.226], [-4.718, 2.724, -2.226], [0.0, 0.0, -2.226], [-1.573, 2.724, -2.226], [-3.145, 5.448, -2.226], [-4.718, -2.724, -0.334], [-6.291, 0.0, -0.334], [-3.145, 0.0, -0.334], [-4.718, 2.724, -0.334], [0.0, 0.0, -0.334], [-1.573, 2.724, -0.334], [-3.145, 5.448, -0.334], [-6.291, -3.632, 0.334], [-1.573, 4.54, 0.334], [-4.718, -0.908, 0.334], [-6.291, 1.816, 0.334], [-1.573, -0.908, 0.334], [-3.145, 1.816, 0.334], [-4.718, 4.54, 0.334], [-6.291, -3.632, 2.3], [-1.573, 4.54, 2.3], [-4.718, -0.908, 2.3], [-6.291, 1.816, 2.3], [-1.573, -0.908, 2.3], [-3.145, 1.816, 2.3], [-4.718, 4.54, 2.3], [-4.718, -2.724, 2.872], [-6.291, 0.0, 2.872], [-3.145, 0.0, 2.872], [-4.718, 2.724, 2.872], [0.0, 0.0, 2.872], [-1.573, 2.724, 2.872], [-3.145, 5.448, 2.872], [-4.716, -2.719, 4.775], [-6.285, 0.004, 4.769], [-3.15, 0.007, 4.769], [-4.72, 2.725, 4.766], [0.001, -0.0, 4.769], [-1.585, 2.725, 4.765], [-3.156, 5.451, 4.77], [-6.299, -3.626, 5.412], [-1.574, 4.546, 5.409], [-4.714, -0.902, 5.437], [-6.286, 1.82, 5.433], [-1.579, -0.901, 5.423], [-3.157, 1.82, 5.439], [-4.723, 4.529, 5.436], [-1.576, 4.558, 7.357], [-1.581, -0.896, 7.384], [-6.286, 1.822, 7.399], [-6.308, -3.613, 7.366], [-3.163, 1.821, 7.409], [-4.73, 4.516, 7.416], [-4.709, -0.899, 7.423], [-4.735, -2.733, 7.932], [-3.144, 5.453, 7.932], [-6.311, 0.009, 7.955], [-6.292, -5.431, 7.936], [-3.125, 0.023, 7.999], [-1.592, 2.751, 7.947], [-4.726, 2.699, 8.042], [-3.162, 5.447, 9.805], [-6.29, -5.401, 9.792], [-6.298, -0.002, 9.851], [-4.733, -2.732, 9.855], [-1.621, 2.793, 9.804], [-3.124, 0.031, 9.94], [-4.744, 2.691, 10.021], [-4.719, -0.895, 10.323], [-4.711, 4.557, 10.397], [-6.356, -3.622, 10.524], [-1.52, -0.924, 10.57], [-6.418, 1.793, 10.645], [-1.584, 4.571, 10.653], [-3.078, 1.853, 10.754], [-1.215, 2.432, 12.572], [-1.837, 6.432, 12.551], [-1.909, 0.102, 13.088], [-5.11, -2.594, 13.138], [-2.811, 4.212, 13.151], [-5.827, 1.474, 13.218], [-2.772, -2.153, 13.968], [-3.554, 1.92, 14.042], [-5.88, -4.857, 14.14], [-6.632, -0.781, 14.184], [-5.087, 3.758, 14.76], [-4.284, -0.338, 14.757], [-1.172, 2.388, 15.024], [-1.967, 6.471, 15.026], [-1.982, 0.094, 15.841], [-5.048, -2.605, 15.828], [-2.785, 4.199, 15.828], [-5.865, 1.512, 15.839], [-3.534, 1.936, 16.665], [-6.665, -0.781, 16.685], [-2.742, -2.158, 16.663], [-5.88, -4.865, 16.688], [-1.955, 6.458, 17.58], [-5.083, 3.759, 17.591], [-1.174, 2.408, 17.569], [-4.322, -0.331, 17.561], [-1.948, 0.132, 18.46], [-5.102, -2.609, 18.46], [-2.742, 4.206, 18.476], [-5.894, 1.488, 18.464], [-6.717, -0.791, 19.326], [-3.499, 1.957, 19.348], [-5.904, -4.875, 19.252], [-2.696, -2.14, 19.341], [-1.941, 6.528, 20.359], [-5.171, 3.75, 20.194], [-1.108, 2.354, 20.366], [-4.315, -0.322, 20.065]]}}], "notes_on_the_results": {"notes": ["the search could add or remove atoms at the chemical potentials given, as if from a reservoir, and the interface energy includes what that gained; had the two crystals been their only source, with pure elements left over or the alloy's proportions shifted, the same cells would give 2.07 J/m², or less if those elements reacted in turn"]}, "run_times": ["structure search with the learned potential PET-MAD, 2 runs (180 to 181 atoms): 805 to 813 s each on 16 vCPUs (AMD EPYC).", "r²SCAN relaxation in our DFT code, 2 runs (180 to 181 atoms): 217 to 305 s each on 16 vCPUs (AMD EPYC).", "r²SCAN single point in our DFT code (181 atoms): 1,286 s on 16 vCPUs (AMD EPYC).", "r²SCAN single point in our DFT code (180 atoms): 350 s on 16 vCPUs (Intel Xeon)."]}